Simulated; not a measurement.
{"formula": "Zr3Cu4", "space_group": "I4/mmm", "property": "orbital make-up of the electronic states", "method": {"name": "r²SCAN, with Löwdin's projections of the states", "program": "our DFT code", "known_error": "In our tests on 61 crystals, our DFT code and VASP agreed within 0.05 eV on a centre and 1 point on a share nine times in ten, but another choice of orbitals often changes a share by 10 to 60% of itself, and typically moves a centre by 0.1 eV, or by 0.3 for an early metal's d and 0.7 for a metal's p."}, "notes": ["Our DFT code projects the states on free atoms' orbitals, made orthogonal by Löwdin's method, and our own script averages over energy, so counts and shares are approximate.", "A shell's centre is the mean energy of the middle 80% of its filled states, over all its element's atoms, and its marks are the means around their 10% and 90% points. Its count includes its share of the bonds, so a formally empty shell has one too.", "Energies are from the Fermi level, and states are counted down to −12 eV, or −17 for Zr 4d. A shell may have gaps between its marks, so its centre is a mean and needn't be a level. Weight in a distant band can pull a mark far out, and the centre too.", "Densities of states are of both spins, and are converged to about 5%, except beside narrow peaks and in dips. Those at the Fermi level are averaged over about 0.1 eV, so beside a steep edge they take in its tail.", "The rest of the states lies in shells that aren't named, such as most elements' outer s, or in no orbital, as between the atoms. Most metals' empty p shells aren't projected on, so their neighbours' counts and shares take in part of that weight."], "caution": "The crystal's structure or ground state is in some doubt; see the notes after the results.", "structure": {"cell": {"a": 3.298, "c": 21.187}, "sites": [["Zr", "2a", 0, 0, 0], ["Zr", "4e", 0, 0, 0.298], ["Cu", "4e", 0, 0, 0.1284], ["Cu", "4e", 0, 0, 0.4287]], "relaxed_in": "r²SCAN", "starting_structure": "a calculated one from the Alexandria database"}, "values": {"filled_shells": {"Zr 4d": {"electrons_per_atom": 3.2, "centre_eV": -1.92, "lower_mark_eV": -4.5, "upper_mark_eV": -0.4}, "Cu 3d": {"electrons_per_atom": 9.7, "centre_eV": -3.43, "lower_mark_eV": -4.3, "upper_mark_eV": -2.5}}, "states_at_the_fermi_level_per_eV_per_atom": 0.38, "mean_states_per_eV_per_atom_in_ranges_from_the_fermi_level": {"−1.5 to 0 eV": 0.65, "−0.3 to 0 eV": 0.53, "0 to 0.3 eV": 0.35, "0 to 1.5 eV": 0.6}, "shares_at_the_fermi_level_percent": {"Zr 4d": 65, "Cu 3d": 7, "the rest": 28}, "states_at_the_fermi_level_per_eV_per_atom_of_its_element": {"Zr 4d": 0.58, "Cu 3d": 0.049}}, "ground_state": {"method": "r²SCAN", "program": "our DFT code", "energy_above_hull_meV_per_atom": 54, "magnetic_order": "ferromagnetic", "kind_of_order_is_decided_in_this_method": false}, "notes_on_the_results": {"notes": ["Within 1.5 eV of the Fermi level the density of states, per eV and atom and averaged over about 0.1 eV, is highest (1.25) at the upper end of that range. Within 1.5 eV of the Fermi level it is lowest (0.31) at +0.50 eV.", "The remaining notes are on the crystal's structure and ground state.", "The magnetic order is undecided, since the lowest states are too close to rank with confidence. DFT often gives a metal weak moments that the real one lacks, so this one's may not be real."]}, "run_times": {"this_property": ["Our DFT code, r²SCAN single point with density of states, 2 runs (7 atoms, 20×20×20 k-mesh for the density of states, spin-polarised): 53 s (11×11×11 k-mesh) and 1.7 min (16×16×16 k-mesh) on 16 vCPUs (AMD EPYC)."]}}